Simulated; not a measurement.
{"formula": "MgIr2Ge", "space_group": "Fm-3m", "property": "Mössbauer parameters", "of": {"nucleus": "193Ir"}, "method": {"name": "r²SCAN", "program": "dft", "known_error": "In our tests its isomer shifts missed 7 measured ones by 0.12 mm/s on average, of a range of 2.5, but none was in an alloy."}, "notes": ["The parameters are for atoms at rest. They are calculated with harder PAW data than usual. Velocities are for the γ ray of 73 keV.", "The isomer shift is against Ir metal, from the density at the nucleus by a straight line that is fitted to the measured shifts of 7 sites. So few sites make the known error itself unsure, and five of them are complex ions, which we calculated in salts of our own choice.", "The values leave out spin–orbit coupling."], "values": {"sites": {"Ir": {"isomer_shift_mm_per_s": -1.1, "quadrupole_splitting_mm_per_s": 0}}}, "structure": {"cell": {"a": 6.087}, "sites": [["Mg", "4a", 0, 0, 0], ["Ir", "8c", 0.25, 0.25, 0.25], ["Ge", "4b", 0.5, 0.5, 0.5]], "relaxed_in": "r²SCAN", "starting_structure": "a calculated one from the Open Quantum Materials Database"}, "ground_state": {"method": "r²SCAN", "program": "dft", "energy_above_hull_meV_per_atom": 80, "magnetic_order": "none"}, "notes_on_the_results": {"notes": ["By Löwdin's projections, Ir's d orbitals hold 8.34 electrons. These counts move charge from anions to cations, so they compare only between sites with like neighbours, and to about 0.03 electron.", "The remaining notes are on the crystal's structure and ground state.", "Spin–orbit coupling takes the ground state's density of states at the Fermi level from 0.26 to 0.32 per eV per atom."]}, "run_times": {"this_property": ["r²SCAN single point with electric field gradients, 2 runs (4 atoms, 800 eV cutoff): 44 s (19×19×19 k-mesh) and 1.9 min (26×26×26 k-mesh) on 4 vCPUs (Intel Xeon).", "r²SCAN single point (4 atoms, 16×16×16 k-mesh): 12 s on 4 vCPUs (Intel Xeon).", "Together these used 11 vCPU-minutes."]}}